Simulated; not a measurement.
{"formula": "Y2As4O9", "space_group": "P-1", "property": "electric field gradients and quadrupole couplings", "method": {"name": "r²SCAN", "program": "dft", "known_error": "In our tests on 74 crystals, 83 quadrupole couplings of various elements lay typically 10% from the measured ones, and within 25% four times in five, though small ones can be far off."}, "notes": ["The gradients are for atoms at rest. Vzz is the tensor's principal value of largest size. A coupling is the size of eQVzz/h, for the isotope's tabulated quadrupole moment Q (Stone, IAEA, INDC(NDS)-0833, 2021). A site's number counts its element's sites in the structure's order.", "The remaining notes are on the crystal's structure and ground state.", "The gap in r²SCAN is typically 20 to 30% too narrow, by our tests."], "caution": "Some of these results are doubtful; see the notes after them.", "values": {"sites": {"Y1": {"Vzz_1e21_V_per_m2": 9.71, "asymmetry": 0.96}, "Y2": {"Vzz_1e21_V_per_m2": 8.76, "asymmetry": 0.36}, "As1": {"Vzz_1e21_V_per_m2": -29.2, "asymmetry": 0.44, "Vzz_axis": "at 44° to its shortest bond (to O)", "isotope": "75As", "quadrupole_coupling_size_MHz": 220, "highest_NQR_line_MHz": 113}, "As2": {"Vzz_1e21_V_per_m2": -28.6, "asymmetry": 0.52, "Vzz_axis": "at 49° to its shortest bond (to O)", "isotope": "75As", "quadrupole_coupling_size_MHz": 215, "highest_NQR_line_MHz": 112}, "As3": {"Vzz_1e21_V_per_m2": -31.4, "asymmetry": 0.44, "Vzz_axis": "at 44° to its shortest bond (to O)", "isotope": "75As", "quadrupole_coupling_size_MHz": 236, "highest_NQR_line_MHz": 122}, "As4": {"Vzz_1e21_V_per_m2": -30.6, "asymmetry": 0.36, "Vzz_axis": "at 41° to its shortest bond (to O)", "isotope": "75As", "quadrupole_coupling_size_MHz": 230, "highest_NQR_line_MHz": 118}, "O1": {"Vzz_1e21_V_per_m2": 10.3, "asymmetry": 0.15, "isotope": "17O", "quadrupole_coupling_size_MHz": 6.37, "highest_NQR_line_MHz": 1.9}, "O2": {"Vzz_1e21_V_per_m2": 12.8, "asymmetry": 0.61, "isotope": "17O", "quadrupole_coupling_size_MHz": 7.94, "highest_NQR_line_MHz": 2.24}, "O3": {"Vzz_1e21_V_per_m2": -8.22, "asymmetry": 0.9, "isotope": "17O", "quadrupole_coupling_size_MHz": 5.09, "highest_NQR_line_MHz": 1.37}, "O4": {"Vzz_1e21_V_per_m2": 9.61, "asymmetry": 0.33, "isotope": "17O", "quadrupole_coupling_size_MHz": 5.95, "highest_NQR_line_MHz": 1.75}, "O5": {"Vzz_1e21_V_per_m2": 10.2, "asymmetry": 0.6, "isotope": "17O", "quadrupole_coupling_size_MHz": 6.33, "highest_NQR_line_MHz": 1.79}, "O6": {"Vzz_1e21_V_per_m2": 9.28, "asymmetry": 0.31, "isotope": "17O", "quadrupole_coupling_size_MHz": 5.74, "highest_NQR_line_MHz": 1.69}, "O7": {"Vzz_1e21_V_per_m2": 8.14, "asymmetry": 0.19, "isotope": "17O", "quadrupole_coupling_size_MHz": 5.04, "highest_NQR_line_MHz": 1.5}, "O8": {"Vzz_1e21_V_per_m2": 9.24, "asymmetry": 0.32, "isotope": "17O", "quadrupole_coupling_size_MHz": 5.72, "highest_NQR_line_MHz": 1.68}, "O9": {"Vzz_1e21_V_per_m2": 8.87, "asymmetry": 0.05, "isotope": "17O", "quadrupole_coupling_size_MHz": 5.49, "highest_NQR_line_MHz": 1.65}}}, "structure": {"cell": {"a": 6.7, "b": 7.444, "c": 9.613, "alpha": 95.73, "beta": 104.07, "gamma": 104.51}, "sites": [["Y", "2i", 0.2224, 0.0318, 0.409], ["Y", "2i", 0.2565, 0.5594, 0.3813], ["As", "2i", 0.1849, 0.2714, 0.0715], ["As", "2i", 0.2433, 0.4177, 0.7112], ["As", "2i", 0.3077, 0.8525, 0.7047], ["As", "2i", 0.3212, 0.743, 0.0846], ["O", "2i", 0.014, 0.729, 0.3332], ["O", "2i", 0.1001, 0.829, 0.0004], ["O", "2i", 0.1249, 0.6041, 0.645], ["O", "2i", 0.1274, 0.966, 0.6232], ["O", "2i", 0.1774, 0.5156, 0.1223], ["O", "2i", 0.2189, 0.247, 0.2528], ["O", "2i", 0.3427, 0.3743, 0.559], ["O", "2i", 0.3745, 0.8426, 0.2644], ["O", "2i", 0.4103, 0.8296, 0.5505]], "relaxed_in": "r²SCAN", "starting_structure": "a guess, made by putting other elements into another crystal's structure, and relaxing or resizing it with learned potentials"}, "ground_state": {"method": "r²SCAN", "program": "dft", "energy_above_hull_meV_per_atom": 8, "magnetic_order": "none"}, "notes_on_the_results": {"notes": ["By Löwdin's projections, As1's p orbital along the axis of Vzz holds 0.98 electrons, and the two across it 0.58 each on average; As3's p orbital along the axis of Vzz holds 1.01 electrons, and the two across it 0.59 each on average; As4's p orbital along the axis of Vzz holds 0.99 electrons, and the two across it 0.60 each on average. These counts move charge from anions to cations, so they compare only between sites with like neighbours, and to about 0.03 electron. In our tests such counts followed large changes of a gradient, but not always those of about 10%.", "Where the asymmetry is near 1, Vzz's sign and axis say little."]}, "run_times": {"this_property": ["r²SCAN single point with electric field gradients (30 atoms, 96 k-points): 22 s on 16 vCPUs (AMD EPYC).", "r²SCAN single point (30 atoms, 96 k-points): 28 s on 16 vCPUs (AMD EPYC).", "Together these used 13 vCPU-minutes."]}}